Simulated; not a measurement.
{"series": "Mg in place of Ga at the dislocations of GaP", "what_changes": "the dislocation", "about": "These values are gathered from the members' own records, and the series may have further members that aren't given here. A pair of members is compared in the methods that have both. The methods disagree on it if two put it in opposite orders, each by more than any stated margin, and it's otherwise too close to tell if one is within that margin. Signs are counted likewise. A percentage is null where the mean size is within the margin. Agreement between methods doesn't show that they're right.", "quantities": [{"quantity": "the binding energy at the best place found, with the Fermi level at mid-gap unless a note says otherwise, in eV (positive for attraction)", "methods_and_checks": ["Plane-wave PAW DFT, on periodic arrays of dislocations 1 to 4 nm apart. r²SCAN relaxed the structures, and the other methods are single points. This kind of calculation missed its small check against measurements. In Si, r²SCAN binds neutral O 44% and neutral B 90% more strongly than measured, and neutral Au 53% more weakly, though measurements average over sites. A weaker check of sites, mostly against images of nitride alloys, passed with 9 of 10: in eight cases in GaN, AlN and diamond (four from one experiment) r²SCAN puts the solute on the observed side of the core, as its size alone would, and in GaN it picks the dislocation that gathers more Al, but not the one that gathers more Mg. Binding energies in other hosts, and the charge levels, are unchecked."], "members": [{"member": "90° Shockley partial (Ga core; double period)", "note": "Its charge is −1 at the core and −1 in the perfect crystal. Its record lists doubts."}, {"member": "90° Shockley partial (P core; double period)", "note": "Its charge is −1 at the core and −1 in the perfect crystal. In r²SCAN the clean cell would itself take up charge at that Fermi level, so the neutral line isn't the true reference there. Its record lists other doubts.", "r²SCAN": 0.91, "HSE06": 0.94, "dielectric-dependent r²SCAN hybrid": 0.94}, {"member": "30° Shockley partial (Ga core)", "note": "Its charge is −1 at the core and −1 in the perfect crystal. Its record lists doubts."}, {"member": "30° Shockley partial (P core)", "note": "Its charge is −1 at the core and −1 in the perfect crystal. Its record lists doubts.", "r²SCAN": 0.68, "HSE06": 0.69, "dielectric-dependent r²SCAN hybrid": 0.7}, {"member": "perfect 60° dislocation (Ga core)", "note": "Its charge is −1 at the core and −1 in the perfect crystal. Its record lists doubts.", "r²SCAN": 0.8, "HSE06": 0.81, "dielectric-dependent r²SCAN hybrid": 0.82}, {"member": "perfect 60° dislocation (P core)", "note": "Its charge is −1 at the core and −1 in the perfect crystal. Its record lists doubts.", "r²SCAN": 0.76, "HSE06": 0.73, "dielectric-dependent r²SCAN hybrid": 0.78}, {"member": "Lomer edge dislocation (Ga core)", "note": "Its charge is −1 at the core and −1 in the perfect crystal. Its record lists doubts."}, {"member": "Lomer edge dislocation (P core)", "note": "Its charge is −1 at the core and −1 in the perfect crystal. Its record lists doubts.", "r²SCAN": 1.36, "HSE06": 1.35, "dielectric-dependent r²SCAN hybrid": 1.41}, {"member": "perfect screw dislocation (glide set)", "note": "Its charge is −1 at the core and −1 in the perfect crystal.", "r²SCAN": 0.64, "HSE06": 0.66, "dielectric-dependent r²SCAN hybrid": 0.66}]}]}